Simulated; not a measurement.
{"material": "amorphous SiO₂/largely crystalline HfO₂ with an oxide layer of 75% Gd and 25% V", "family": "dipole layers between amorphous silica and largely crystalline hafnia", "design": {"dopant": "V", "codopant": "Gd", "share": 75}, "added_cations_1e14_per_cm2": {"Gd": 5.44, "V": 1.81}, "method": "Learned potentials made this structure. NEP89 quenched the two films, and PET-MAD relaxed them, and then, with every mass set to 25 u, melted the middle of the stack at 5000 K, held it at 3200 K for 4.5 ps, cooled it to 1400 K in 9 ps and then to 100 K, and relaxed it. r²SCAN in VASP at 420 eV (PAW, Γ point, dipole correction) then relaxed it for up to 12 steps, towards 0.12 eV/Å. Atoms tagged 0 stayed where the potentials put them, and those tagged 2 moved as one body. A threshold shift is the vacuum step of a blank, which is the same stack with a layer of HfO₂, less this stack's. The learned potential is poor for open 4f shells, so it melted Y in place of Gd, and only the DFT relaxation tells the two apart. There Gd is trivalent, with its 4f electrons held in the core, so their levels are left out of the gap. Our DFT code has no PAW file of Eu, Gd or Yb with 4f in the core, so VASP calculated these cells. The undoped ones are our DFT code's.", "check_against_measurements": "This method missed its check: for six elements, differences between mean shifts were 0.32 V off, where 0.25 was allowed and predicting no change gives 0.44. That supports a large change's direction, and not its size. The other quantities are unchecked. Measured with Gd alone, in other stacks: about −0.35 V from a cap of unknown dose, though +0.11 V without the gate's silicon overlayer (Caraveo-Frescas et al., Applied Physics Letters, 2012). No measured shift was compared for V.", "limits": "There is no silicon channel, gate metal or fixed charge, and the layer was put at the interface by hand. The potentials have no explicit long-range electrostatics. PET-MAD's energies favour large dipoles more than r²SCAN's do, so it probably exaggerates differences between layers. The slab's free faces can set its gap. The melt's height is fixed by an assumed volume for each oxide, which the added thickness mostly repeats.", "note": "This is one small glass. Its step scatters from glass to glass by 0.6 to 1.2 V, depending on the layer, so only the mean of many is a prediction. A state's shares are of its weight inside VASP's PAW spheres, and another division would give other shares.", "zero_of_the_shifts": "The blank only adds HfO₂ to HfO₂, which should shift nothing, yet its vacuum step lies 0.26 ± 0.05 V from that of the stack with no layer, for an unknown cause. So the zero of these shifts is unsure by about that much, and those from the blank were mostly more negative than the measured ones.", "threshold_shift_of_all_cells_V": {"mean": -0.349, "standard_error": 0.066, "cells": 128, "mean_from_the_stack_with_no_layer": -0.084}, "r2SCAN": {"vacuum_step_hafnia_less_silica_eV": -1.231, "slab_gap_eV": 3.226, "highest_filled_state_shares": {"Si": 0.0, "O": 0.93, "Hf": 0.05, "Gd": 0.0, "V": 0.01}, "lowest_empty_state_shares": {"Si": 0.0, "O": 0.15, "Hf": 0.07, "Gd": 0.03, "V": 0.75}, "threshold_shift_V": -0.242, "largest_force_left_eV_per_angstrom": 0.165, "dopants": {"Gd": {"effective_coordination_number": 4.92, "oxygen_bond_angstrom": 2.265, "share_of_its_oxygens_on_Si": 0.4, "share_of_its_oxygens_on_Hf": 0.44}, "V": {"effective_coordination_number": 3.87, "oxygen_bond_angstrom": 1.715, "share_of_its_oxygens_on_Si": 0.0, "share_of_its_oxygens_on_Hf": 0.38}}, "Si_O_Si_bridges": 44, "oxygens_on_one_Si": 8, "O_O_bonds": 0}, "structure_from_the_learned_potentials": {"cell_angstrom": [10.5, 10.5, 29.0], "elements": "Si Si O O O O O Si O O Si O O O Si O O O Si O O Si Si O O O O Si O O O O Si O Si O Si O Si O O O O O Si O Si Si Si O O Si Si O O O O O O Si O O O O O Si O Si Si O Si O O O O Hf O Hf Hf Hf O O O O O O Hf Hf Hf O O O Hf Hf Hf O O O O O Hf O O O O Hf Hf O O Hf O Hf O O O Hf Hf O O O Hf Hf O O Hf O Hf Hf O Hf O Hf O O O O O O O O O O O O O O O Gd Gd O O Gd Gd O O O V O O O O Gd V O Gd O", "tags": "0001110101000000110010010001101100011110110111111000000001011011000101102221221221121121121221121121222211112222121212121211112221221111111122221111111111111111111111", "positions_angstrom": [[7.484, 8.54, 6.072], [7.099, 0.85, 6.061], [1.597, 6.34, 5.73], [3.787, 7.675, 12.357], [8.105, 3.116, 13.89], [9.272, 7.943, 10.828], [4.735, 9.194, 8.739], [2.015, 10.397, 10.791], [6.748, 2.186, 5.195], [8.248, 10.247, 11.417], [2.865, 2.581, 6.198], [6.34, 3.605, 7.305], [8.898, 7.745, 6.119], [1.711, 3.65, 5.761], [1.023, 4.974, 6.372], [5.766, 0.5, 6.961], [4.259, 3.146, 12.724], [1.997, 4.969, 12.512], [5.43, 6.338, 5.836], [4.28, 2.982, 5.557], [6.25, 1.457, 11.941], [6.027, 9.98, 8.211], [9.657, 0.68, 7.891], [8.713, 2.702, 11.07], [5.428, 6.012, 7.451], [2.886, 7.628, 7.687], [1.308, 4.886, 7.974], [5.405, 2.846, 11.652], [1.1, 5.908, 10.391], [9.919, 5.189, 6.18], [6.6, 0.247, 9.507], [8.981, 4.153, 17.04], [6.574, 5.019, 8.088], [10.076, 2.051, 8.686], [5.82, 3.424, 5.764], [2.907, 4.003, 10.036], [6.718, 0.165, 11.121], [6.72, 5.897, 15.541], [3.342, 7.667, 13.973], [6.456, 7.503, 5.406], [2.469, 1.269, 10.057], [9.608, 4.61, 9.364], [7.07, 8.876, 7.621], [5.613, 9.528, 11.627], [8.159, 3.622, 12.377], [6.516, 5.159, 9.656], [1.743, 4.502, 11.013], [4.25, 9.23, 12.386], [9.484, 9.524, 10.595], [3.097, 2.569, 7.797], [2.08, 8.963, 5.601], [1.762, 10.338, 6.431], [2.645, 7.499, 6.082], [8.332, 1.097, 7.081], [2.472, 10.2, 7.875], [7.482, 9.965, 5.261], [10.321, 6.966, 8.131], [2.504, 9.004, 10.078], [4.007, 6.961, 5.393], [0.328, 5.666, 8.996], [2.979, 10.323, 12.171], [2.395, 1.121, 5.677], [9.466, 10.019, 9.022], [4.832, 2.497, 10.108], [0.201, 0.15, 6.761], [9.241, 6.435, 7.009], [7.943, 5.784, 7.701], [9.854, 3.082, 9.974], [3.154, 8.936, 8.609], [0.445, 10.193, 11.152], [3.336, 2.555, 9.439], [5.884, 4.93, 5.108], [5.61, 4.064, 21.875], [5.613, 7.565, 21.868], [8.138, 0.571, 22.069], [5.586, 7.525, 19.727], [8.135, 7.569, 22.066], [4.354, 0.564, 23.452], [0.495, 0.557, 19.724], [9.604, 4.067, 23.464], [2.884, 7.561, 22.059], [3.233, 10.376, 16.356], [6.816, 9.264, 20.26], [0.363, 0.577, 21.871], [4.225, 4.342, 16.347], [4.454, 8.162, 17.115], [4.355, 4.062, 23.458], [5.494, 0.443, 19.66], [3.012, 9.266, 18.07], [5.644, 2.316, 23.832], [3.859, 0.868, 18.581], [0.36, 4.065, 21.881], [9.604, 7.568, 23.453], [5.09, 6.125, 16.777], [3.671, 2.408, 17.015], [3.204, 2.31, 23.887], [6.657, 6.985, 12.875], [8.774, 1.565, 16.471], [0.396, 9.319, 23.815], [6.503, 10.344, 18.014], [1.772, 9.315, 22.348], [0.362, 7.563, 21.871], [2.888, 0.568, 22.062], [3.205, 9.312, 23.873], [8.995, 5.05, 12.242], [8.356, 5.879, 18.258], [1.829, 4.091, 19.422], [10.499, 5.335, 18.923], [8.454, 5.823, 23.886], [9.607, 0.568, 23.456], [5.615, 0.575, 21.873], [1.768, 2.315, 22.361], [9.178, 7.594, 19.37], [5.643, 9.316, 23.82], [6.574, 4.6, 17.869], [7.02, 5.817, 22.358], [5.602, 4.182, 19.608], [8.135, 4.068, 22.078], [4.597, 6.038, 18.846], [3.205, 5.817, 23.884], [0.654, 7.284, 19.602], [7.022, 9.319, 22.356], [1.659, 3.747, 17.499], [2.706, 2.28, 15.223], [0.195, 5.028, 16.724], [3.781, 3.52, 19.045], [4.353, 7.562, 23.448], [1.768, 5.812, 22.36], [8.457, 9.318, 23.884], [8.144, 9.194, 18.582], [0.394, 5.819, 23.832], [7.02, 2.318, 22.363], [1.404, 2.312, 20.21], [6.334, 2.303, 20.026], [1.46, 9.342, 20.099], [8.986, 7.2, 14.181], [2.004, 5.909, 20.3], [1.672, 7.801, 18.006], [4.279, 9.082, 19.688], [9.51, 6.625, 16.888], [8.456, 2.317, 23.892], [5.644, 5.816, 23.824], [0.396, 2.314, 23.835], [2.884, 4.064, 22.075], [6.89, 7.42, 18.108], [0.68, 3.27, 10.898], [6.605, 3.97, 11.89], [3.146, 4.239, 14.28], [7.339, 3.23, 15.926], [3.954, 6.486, 14.86], [9.144, 0.15, 19.475], [5.481, 10.028, 16.103], [0.283, 6.365, 13.293], [4.182, 9.254, 14.083], [9.164, 9.455, 16.864], [5.451, 1.854, 16.281], [9.967, 0.41, 16.495], [0.975, 5.134, 14.918], [6.86, 5.789, 20.241], [0.182, 0.3, 14.97], [1.782, 7.986, 14.062], [2.248, 0.261, 14.517], [7.325, 7.196, 14.416], [6.817, 8.688, 15.043], [7.656, 6.316, 11.051], [0.814, 0.562, 17.723]]}, "structure_after_r2SCAN": {"cell_angstrom": [10.5, 10.5, 29.0], "elements": "Si Si O O O O O Si O O Si O O O Si O O O Si O O Si Si O O O O Si O O O O Si O Si O Si O Si O O O O O Si O Si Si Si O O Si Si O O O O O O Si O O O O O Si O Si Si O Si O O O O Hf O Hf Hf Hf O O O O O O Hf Hf Hf O O O Hf Hf Hf O O O O O Hf O O O O Hf Hf O O Hf O Hf O O O Hf Hf O O O Hf Hf O O Hf O Hf Hf O Hf O Hf O O O O O O O O O O O O O O O Gd Gd O O Gd Gd O O O V O O O O Gd V O Gd O", "tags": "0001110101000000110010010001101100011110110111111000000001011011000101102221221221121121121221121121222211112222121212121211112221221111111122221111111111111111111111", "positions_angstrom": [[7.484, 8.54, 6.072], [7.099, 0.85, 6.061], [1.597, 6.34, 5.73], [3.806, 7.449, 12.163], [8.199, 2.817, 13.772], [9.356, 7.885, 10.771], [4.735, 9.194, 8.739], [2.046, 10.34, 10.788], [6.748, 2.186, 5.195], [8.281, 10.138, 11.417], [2.865, 2.581, 6.198], [6.34, 3.605, 7.305], [8.898, 7.745, 6.119], [1.711, 3.65, 5.761], [1.023, 4.974, 6.372], [5.766, 0.5, 6.961], [4.231, 2.931, 12.64], [2.101, 4.911, 12.466], [5.43, 6.338, 5.836], [4.28, 2.982, 5.557], [6.216, 1.265, 11.947], [6.027, 9.98, 8.211], [9.657, 0.68, 7.891], [8.749, 2.596, 10.996], [5.428, 6.012, 7.451], [2.886, 7.628, 7.687], [1.308, 4.886, 7.974], [5.413, 2.667, 11.607], [1.148, 5.893, 10.377], [9.919, 5.189, 6.18], [6.651, 0.199, 9.501], [8.951, 3.6, 16.954], [6.574, 5.019, 8.088], [10.076, 2.051, 8.686], [5.82, 3.424, 5.764], [2.986, 3.964, 10.008], [6.75, 0.018, 11.105], [6.725, 5.423, 15.359], [3.405, 7.359, 13.795], [6.456, 7.503, 5.406], [2.487, 1.226, 10.072], [9.614, 4.622, 9.379], [7.07, 8.876, 7.621], [5.675, 9.32, 11.53], [8.171, 3.454, 12.315], [6.511, 5.096, 9.656], [1.823, 4.489, 10.964], [4.297, 8.999, 12.261], [9.54, 9.473, 10.585], [3.097, 2.569, 7.797], [2.08, 8.963, 5.601], [1.762, 10.338, 6.431], [2.645, 7.499, 6.082], [8.332, 1.097, 7.081], [2.472, 10.2, 7.875], [7.482, 9.965, 5.261], [10.321, 6.966, 8.131], [2.47, 8.943, 10.049], [4.007, 6.961, 5.393], [0.338, 5.675, 9.001], [3.064, 10.154, 12.113], [2.395, 1.121, 5.677], [9.507, 10.017, 9.028], [4.868, 2.368, 10.052], [0.201, 0.15, 6.761], [9.241, 6.435, 7.009], [7.943, 5.784, 7.701], [9.881, 3.076, 9.95], [3.154, 8.936, 8.609], [0.481, 10.149, 11.182], [3.365, 2.497, 9.422], [5.884, 4.93, 5.108], [5.557, 3.55, 21.609], [5.559, 7.051, 21.603], [8.084, 0.057, 21.804], [5.474, 7.086, 19.465], [8.082, 7.055, 21.8], [4.3, 0.05, 23.187], [0.402, 0.048, 19.477], [9.55, 3.553, 23.199], [2.83, 7.048, 21.794], [3.016, 9.557, 16.166], [6.773, 8.728, 20.007], [0.31, 0.064, 21.605], [4.205, 3.974, 16.216], [4.475, 7.628, 17.237], [4.302, 3.549, 23.192], [5.468, -0.057, 19.427], [2.907, 8.702, 17.954], [5.59, 1.803, 23.566], [3.919, 0.34, 18.194], [0.306, 3.551, 21.616], [9.55, 7.054, 23.188], [5.14, 5.714, 16.644], [3.637, 2.095, 16.894], [3.151, 1.796, 23.621], [6.586, 6.774, 12.812], [8.575, 1.032, 16.305], [0.342, 8.805, 23.55], [6.516, 9.862, 17.831], [1.719, 8.801, 22.082], [0.308, 7.05, 21.605], [2.834, 0.054, 21.796], [3.152, 8.799, 23.608], [8.978, 4.895, 12.226], [8.288, 5.334, 18.104], [1.771, 3.593, 19.253], [10.458, 4.822, 18.742], [8.401, 5.309, 23.62], [9.554, 0.055, 23.19], [5.561, 0.061, 21.607], [1.715, 1.801, 22.095], [9.122, 7.067, 19.146], [5.59, 8.802, 23.554], [6.527, 4.113, 17.673], [6.966, 5.303, 22.092], [5.567, 3.699, 19.415], [8.082, 3.554, 21.812], [4.574, 5.484, 18.712], [3.152, 5.304, 23.618], [0.578, 6.761, 19.386], [6.969, 8.805, 22.091], [1.675, 3.311, 17.32], [2.682, 1.817, 15.153], [0.124, 4.515, 16.587], [3.729, 3.007, 18.904], [4.299, 7.048, 23.182], [1.714, 5.298, 22.094], [8.403, 8.804, 23.618], [8.092, 8.641, 18.33], [0.341, 5.306, 23.566], [6.966, 1.805, 22.097], [1.351, 1.783, 19.959], [6.296, 1.802, 19.793], [1.415, 8.845, 19.799], [8.941, 7.033, 14.093], [1.955, 5.415, 20.068], [1.621, 7.206, 17.797], [4.209, 8.669, 19.586], [9.424, 6.076, 16.703], [8.403, 1.803, 23.626], [5.59, 5.302, 23.559], [0.342, 1.8, 23.569], [2.831, 3.55, 21.81], [6.839, 6.864, 17.882], [0.722, 3.282, 10.848], [6.61, 3.772, 11.861], [3.066, 3.895, 14.215], [7.267, 2.798, 15.748], [3.984, 6.189, 14.725], [9.08, -0.418, 19.246], [5.304, 9.69, 16.024], [0.273, 6.161, 13.277], [4.242, 8.932, 13.94], [9.14, 8.901, 16.641], [5.371, 1.471, 16.1], [9.832, -0.074, 16.294], [0.899, 4.735, 14.788], [6.852, 5.279, 20.001], [0.006, -0.113, 14.739], [1.845, 7.734, 13.911], [2.111, -0.216, 14.395], [7.284, 6.841, 14.362], [6.686, 8.214, 15.152], [7.722, 6.255, 11.01], [0.693, 0.169, 17.484]]}, "run_times": ["melt and quench of 2 cells with the learned potential PET-MAD, 64 runs (166 atoms): 2,123 to 7,068 s each on 4 vCPUs (AMD EPYC, Intel Xeon).", "r²SCAN relaxation in VASP, 128 runs (166 atoms): 1,186 to 7,533 s each on 16 vCPUs (AMD EPYC, Intel Xeon).", "HSE06 single point in VASP, 4 runs (166 atoms): 1,596 to 2,105 s each on 16 vCPUs (AMD EPYC)."]}